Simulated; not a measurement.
{"formula": "Zr4Zn2In", "space_group": "Cc", "property": "relaxed structure and formation energy", "method": {"name": "r²SCAN", "program": "dft", "known_error": "On alloys and other crystals with few anions or none in our tests, it missed measured formation enthalpies by 0.05 eV per atom and volumes by 1.5% on average. Its competing phases and elements may have used any of our builds. Put on one zero, their energies agreed within 0.13 meV per atom in nine of ten, but about one magnetic run in fifty ended in another state."}, "notes": ["A learned potential took the relaxation's first steps, and DFT finished it. No distortion of lower symmetry was looked for, except any that an order of spins or orbitals brings, so the crystal may be unstable against one.", "The hull is built from a list of measured and predicted phases of these elements, in the same method. Most of those were relaxed by a learned potential and then loosely by DFT, which in a few left the potential's cell as it was.", "In our tests the cohesive energies of 22 transition metals missed by 0.4 eV per atom on average, and a compound carries its elements' errors in proportion.", "The states at the Fermi level are averaged over about 0.1 eV.", "A label such as Zr1 counts that element's sites, in the structure's order.", "The formation energy is relative to ω-Zr (lower in r²SCAN than its usual form), hcp Zn and tetragonal In.", "Our list of phases has no other structure of this formula, so none was compared."], "structure": {"cell": {"a": 8.078, "b": 13.121, "c": 6.017, "beta": 115.38}, "sites": [["Zr", "4a", 0, 0.0333, 0], ["Zr", "4a", 0.101, 0.3936, 0.4605], ["Zr", "4a", 0.1712, 0.1799, 0.7597], ["Zr", "4a", 0.3404, 0.1932, 0.3492], ["Zn", "4a", 0.3415, 0.0016, 0.5541], ["Zn", "4a", 0.4498, 0.3093, 0.7693], ["In", "4a", 0.2277, 0.3841, 0.0239]], "relaxed_in": "r²SCAN", "before_relaxation": {"source": "a calculated one from the Alexandria database", "space_group": "Cc", "cell": {"a": 8.089, "b": 13.187, "c": 6.021, "beta": 114.8}, "sites": [["Zr", "4a", 0, 0.032, 0], ["Zr", "4a", 0.1031, 0.3912, 0.4651], ["Zr", "4a", 0.173, 0.1798, 0.7664], ["Zr", "4a", 0.3397, 0.1944, 0.3513], ["Zn", "4a", 0.3463, 0.0022, 0.5627], ["Zn", "4a", 0.4525, 0.3105, 0.7744], ["In", "4a", 0.2243, 0.3853, 0.0267]]}}, "values": {"formation_energy_eV_per_atom": -0.255, "energy_above_hull_meV_per_atom": 80, "cohesive_energy_eV_per_atom": 4.27, "band_gap_eV": 0.0, "states_at_fermi_level_per_eV_per_atom": 0.61, "unenhanced_sommerfeld_coefficient_mJ_per_K2_per_mol_of_atoms": 1.44, "density_g_per_cm3": 7.04, "volume_Å3_per_atom": 20.58, "magnetic_order": "none", "dimensions_of_bonding": 3, "is_polar": true, "nearest_neighbours_Å": {"Zr–Zn": 2.67, "Zr–In": 2.97}, "neighbours": {"Zr1": "4 Zn (2 at 2.67 to 2.76 and 2 at 3.20 to 3.32 Å), 2 In at 2.97 and 2.99 Å and 7 Zr (6 at 3.07 to 3.38 and 1 at 3.79 Å)", "Zr2": "4 Zn at 2.78 to 2.95 Å, 3 In (1 at 3.06, 1 at 3.10 and 1 at 3.20 Å) and 5 Zr at 3.25 to 3.55 Å", "Zr3": "4 Zn at 2.72 to 3.22 Å, 2 In at 3.05 and 3.35 Å and 7 Zr at 3.07 to 3.38 Å", "Zr4": "4 Zn at 2.75 to 3.11 Å, 2 In at 3.02 and 3.07 Å and 7 Zr at 3.21 to 3.79 Å", "Zn1": "8 Zr at 2.67 to 3.32 Å and 2 Zn at 3.01 Å", "Zn2": "8 Zr at 2.72 to 3.20 Å and 1 In at 2.98 Å", "In": "9 Zr at 2.97 to 3.35 Å and 1 Zn at 2.98 Å"}, "lowest_mixture_of_other_formulas": [{"formula": "ZrZn", "space_group": "Pm-3m", "share_of_atoms": 0.514, "formation_energy_eV_per_atom": -0.322, "structure_is_from": "the Materials Project"}, {"formula": "Zr5ZnIn3", "space_group": "P6_3/mcm", "share_of_atoms": 0.257, "formation_energy_eV_per_atom": -0.392, "structure_is_by_analogy": true}, {"formula": "Zr3In", "space_group": "Pm-3m", "share_of_atoms": 0.229, "formation_energy_eV_per_atom": -0.298, "structure_is_from": "the Materials Project"}], "energy_above_that_mixture_meV_per_atom": 80}, "notes_on_the_results": {"notes": ["No lower state came from starting with parallel or opposed spins."]}, "run_times": {"relaxation_and_ground_state": ["The learned potential PET-MAD, first guess at the structure, which DFT may not use (14 atoms): 12 s on 4 vCPUs (Intel Xeon).", "r²SCAN single point, 4 runs (14 atoms): from 21 s (120 k-points, light settings) to 35 s (36 k-points, spin-polarised) on 4 vCPUs (AMD EPYC), summing to 1.7 min.", "r²SCAN single point, 9 runs: from 12 s (14 atoms, 105 k-points, spin-polarised, light settings) to 93 s (28 atoms, 64 k-points, spin-polarised, light settings) on 16 vCPUs, summing to 5.1 min.", "r²SCAN relaxation (14 atoms, 175 k-points, 6 steps): 27 s on 16 vCPUs (AMD EPYC).", "r²SCAN single point with band energies (14 atoms, 175 k-points, bands at 222 k-points): 29 s on 16 vCPUs (AMD EPYC).", "Together these used 1.7 vCPU-hours."]}}